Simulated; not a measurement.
{"formula": "Pb2ZrTiO6", "space_group": "R3m", "property": "a dopant's or impurity's charge states, levels and formation energy", "of": {"defect": "interstitial Ru"}, "series": ["Guests between the atoms in Pb2ZrTiO6 (R3m)", "Ru between the atoms in different crystals"], "results": {"r²SCAN": {"method": {"name": "r²SCAN supercell at one k-point, searched from several starting structures in PBEsol, corrected for its size, and set against HSE06's band edges, with the energies of the states that are stable or nearly so from a larger supercell of 130 atoms", "program": "VASP 6.6.1 for the supercells and the alignment of the band edges, and our DFT code for the host's permittivities, gap in HSE06 and competing phases, with our own scripts for the search, the relaxations and the size correction", "known_error": "As it's run here, against 10 measured levels of interstitials (all in Si or Ge), this method was 0.08 eV off on average, or 7% of the gap (18% at worst), where guessing mid-gap is 27% off. Any that it didn't find in the gap (2) count as at its edge. That passed our mark. As it's run here, against 33 measured levels of 4d and 5d metals on a site (21 in Si or Ge), this method was 0.18 eV off on average, or 14% of the gap (35% at worst), and mostly too high, where guessing mid-gap is 26% off. Any that it didn't find in the gap (5) count as at its edge. That passed our mark. The tests of the method as it's run here weren't blind: the calculation, and our rules for which values count, were refined after results on those cases had been seen, though nothing was fitted to them. Formation energies were checked only for 8 interstitial 3d metals in Si, and were 0.43 eV (16%) from measured ones on average, and mostly too low.", "formation_energies": "They are VASP's, all lowered by 0.12 eV, which is our DFT code's difference from it on single points at a charge of +2, each with its own elements. That is because VASP's PAW files here are lighter. At a charge of +6 the shifted energy still lies about 0.15 eV above our DFT code's."}, "values": {"host_band_gap_in_HSE06_eV": 3.88, "stable_charges": null, "transition_levels": [{"charges": "+6/+5", "above_valence_band_eV": null, "below_conduction_band_eV": null}, {"charges": "+5/+4", "above_valence_band_eV": 1.1, "below_conduction_band_eV": 2.78}, {"charges": "+4/+3", "above_valence_band_eV": 1.34, "below_conduction_band_eV": 2.54}, {"charges": "+3/+2", "above_valence_band_eV": 1.37, "below_conduction_band_eV": 2.51}, {"charges": "+2/+1", "above_valence_band_eV": 2.09, "below_conduction_band_eV": 1.79}, {"charges": "+1/0", "above_valence_band_eV": 2.54, "below_conduction_band_eV": 1.34}], "formation_energy_with_fermi_level_at_valence_band_top_eV": {"+6": null, "+5": -5.19, "+4": -4.09, "+3": -2.75, "+2": -1.38, "+1": 0.71, "0": 3.25}, "formation_energy_with_fermi_level_in_mid_gap_eV": 2.5, "growth_for_these_energies": {"favours_the_defect": "most", "chemical_potentials_from_elements_at_0_K_eV": {"Ru": 0.0}, "in_equilibrium_with": ["elemental Ru"]}, "unpaired_electrons": {"+6": null, "+5": 3, "+4": 2, "+3": null, "+2": 0, "+1": 1, "0": 0}, "capture_of_a_carrier": {"charge_before": 1, "captures": "hole", "zero_phonon_line_eV": 2.09, "relaxation_energy_eV": 0.55, "mean_phonon_energy_meV": 49, "huang_rhys_factor": 11.1, "classical_barrier_to_nonradiative_capture_eV": 1.08, "emission_peak_if_radiative_eV": 1.54, "emission_width_at_300_K_eV": 0.45}}, "bader_charges": {"method": "Bader's partition of r²SCAN's density in our DFT code, on VASP's structures and spins, in units of e. They are usually much smaller than formal charges.", "by_the_cell's_charge": {"+6": {"guest": 1.56, "nearest_neighbours": [{"element": "O", "count": 4, "mean_charge": -1.11, "in_the_perfect_crystal": -1.3}]}, "+5": {"guest": 1.58, "nearest_neighbours": [{"element": "O", "count": 4, "mean_charge": -1.13, "in_the_perfect_crystal": -1.3}]}, "+4": {"guest": 1.36, "nearest_neighbours": [{"element": "O", "count": 4, "mean_charge": -1.18, "in_the_perfect_crystal": -1.3}]}, "+3": {"guest": 1.1, "nearest_neighbours": [{"element": "O", "count": 4, "mean_charge": -1.22, "in_the_perfect_crystal": -1.3}]}, "+2": {"guest": 0.74, "nearest_neighbours": [{"element": "O", "count": 4, "mean_charge": -1.23, "in_the_perfect_crystal": -1.3}]}, "+1": {"guest": 0.58, "nearest_neighbours": [{"element": "O", "count": 4, "mean_charge": -1.24, "in_the_perfect_crystal": -1.3}]}, "0": {"guest": 0.39, "nearest_neighbours": [{"element": "O", "count": 4, "mean_charge": -1.25, "in_the_perfect_crystal": -1.3}]}}}, "second_code": {"method": "Our DFT code repeated the stable states in r²SCAN as single points on VASP's structures and spins, with its own PAW files and its own energies of the elements. It then searched each for a lower electronic state, with the spin free and the atoms held. The structures, the band edges, any change in a larger supercell and any hydrogen-like estimate are taken from the first calculation, so those aren't checked.", "levels_above_valence_band": {"(+5/+4)": {"VASP_eV": 1.1, "dft_eV": 1.14, "difference_as_percent_of_the_gap": 0.9}, "(+4/+3)": {"VASP_eV": 1.34, "dft_eV": 1.38, "difference_as_percent_of_the_gap": 1.1}, "(+3/+2)": {"VASP_eV": 1.37, "dft_eV": 1.42, "difference_as_percent_of_the_gap": 1.3}, "(+2/+1)": {"VASP_eV": 2.09, "dft_eV": 2.1, "difference_as_percent_of_the_gap": 0.3}, "(+1/0)": {"VASP_eV": 2.54, "dft_eV": 2.58, "difference_as_percent_of_the_gap": 1.1}}, "formation_energy_from_the_elements_in_mid_gap": {"VASP_eV": 2.62, "dft_eV": 2.5, "difference_as_percent": -4.6}, "search_by_charge": {"+6": "It found no state more than 0.05 eV lower.", "+5": "It found no state more than 0.05 eV lower.", "+4": "It found no state more than 0.05 eV lower.", "+3": "It found no state more than 0.05 eV lower.", "+2": "It found no state more than 0.05 eV lower.", "+1": "It found no state more than 0.05 eV lower.", "0": "It found no state more than 0.05 eV lower."}}, "g0w0": {"method": "Our DFT code ran G₀W₀ from r²SCAN, without spin–orbit coupling, on the host's own cell, with a k-mesh of 4×4×4, and on the defect's closed shells, with the supercell's 60 sites and one k-point. A closed shell's quasiparticle gives the level with the atoms held, and our own code corrects that for the cell's size, taking its charge as a point. VASP's energy of the relaxation that follows is added where an electron leaves, and subtracted where one arrives. A level that takes several electrons at once is the mean of its steps. These levels weren't converged in the cell's size or checked against measurements, and a d or f level can depend strongly on the functional from which G₀W₀ starts.", "host's_gap_eV": 4.11, "levels": {"(+3/+2)": {"r²SCAN's_level_as_percent_of_HSE06's_gap": 35, "G₀W₀'s_level_above_its_valence_band_eV": 1.48, "as_percent_of_its_gap": 36, "steps": [{"from_charge": 2, "to_charge": 3, "G₀W₀'s_level_with_the_atoms_held_eV": 0.77, "r²SCAN's_relaxation_energy_eV": 0.66, "change_in_a_larger_supercell_eV": 0.04}]}, "(+2/+1)": {"r²SCAN's_level_as_percent_of_HSE06's_gap": 54, "G₀W₀'s_level_above_its_valence_band_eV": 2.27, "as_percent_of_its_gap": 55, "steps": [{"from_charge": 2, "to_charge": 1, "G₀W₀'s_level_with_the_atoms_held_eV": 2.8, "r²SCAN's_relaxation_energy_eV": 0.46, "change_in_a_larger_supercell_eV": -0.07}]}, "(+1/0)": {"r²SCAN's_level_as_percent_of_HSE06's_gap": 65, "G₀W₀'s_level_above_its_valence_band_eV": 2.61, "as_percent_of_its_gap": 64, "steps": [{"from_charge": 0, "to_charge": 1, "G₀W₀'s_level_with_the_atoms_held_eV": 2.01, "r²SCAN's_relaxation_energy_eV": 0.66, "doubt": "Relaxed from its copy nearest the initial structure, the final state lies 0.06 eV higher in this supercell, so the relaxation energy is unsure by at least that difference.", "change_in_a_larger_supercell_eV": -0.05}]}}}}, "HSE06": {"method": {"name": "HSE06 supercell at one k-point, with the atoms relaxed from where r²SCAN left them after a search in PBEsol, and corrected for its size, with r²SCAN's changes of energy in a larger supercell of 130 atoms", "program": "Our DFT code, after the semilocal runs in VASP 6.6.1, with our own scripts for the search, the relaxations and the size correction", "known_error": "As it's run here, against 9 measured levels of interstitials (all in Si or Ge), this method was 0.13 eV off on average, or 12% of the gap (28% at worst), where guessing mid-gap is 26% off. Any that it didn't find in the gap (2) count as at its edge. That missed our pass mark, since it lacked over a fifth of the levels. It gave no value for 1 more. As it's run here, against 33 measured levels of 4d and 5d metals on a site (21 in Si or Ge), this method was 0.12 eV off on average, or 10% of the gap (32% at worst), and mostly too high, where guessing mid-gap is 26% off. Any that it didn't find in the gap (6) count as at its edge. That passed our mark. The tests of the method as it's run here weren't blind: the calculation, and our rules for which values count, were refined after results on those cases had been seen, though nothing was fitted to them."}, "values": {"host_band_gap_eV": 3.92, "stable_charges": null, "transition_levels": [{"charges": "+6/+5", "above_valence_band_eV": null, "below_conduction_band_eV": null}, {"charges": "+5/+4", "above_valence_band_eV": 0.78, "below_conduction_band_eV": 3.14}, {"charges": "+4/+3", "above_valence_band_eV": 1.24, "below_conduction_band_eV": 2.68}, {"charges": "+3/+2", "above_valence_band_eV": 1.47, "below_conduction_band_eV": 2.45}, {"charges": "+2/+1", "above_valence_band_eV": 2.18, "below_conduction_band_eV": 1.74}, {"charges": "+1/0", "above_valence_band_eV": 2.71, "below_conduction_band_eV": 1.21}], "capture_of_a_carrier": {"charge_before": 1, "captures": "hole", "zero_phonon_line_eV": 2.18, "relaxation_energy_eV": 0.61, "mean_phonon_energy_meV": 52, "huang_rhys_factor": 11.8, "classical_barrier_to_nonradiative_capture_eV": 1.0, "emission_peak_if_radiative_eV": 1.56, "emission_width_at_300_K_eV": 0.48}}}, "DD-RSH-CAM": {"method": {"name": "DD-RSH-CAM supercell at one k-point, with the atoms relaxed from where r²SCAN left them after a search in PBEsol, and corrected for its size, with r²SCAN's changes of energy in a larger supercell of 130 atoms", "program": "Our DFT code, after the semilocal runs in VASP 6.6.1, with our own scripts for the search, the relaxations and the size correction", "known_error": "As it's run here, against 9 measured levels of interstitials (all in Si or Ge), this method was 0.23 eV off on average, or 20% of the gap (54% at worst), and mostly too high, where guessing mid-gap is 26% off. Any that it didn't find in the gap (2) count as at its edge. That missed our pass mark, since it lacked over a fifth of the levels. It gave no value for 1 more. As it's run here, against 31 measured levels of 4d and 5d metals on a site (21 in Si or Ge), this method was 0.17 eV off on average, or 13% of the gap (32% at worst), and mostly too high, where guessing mid-gap is 25% off. Any that it didn't find in the gap (6) count as at its edge. That passed our mark. It gave no value for 2 more. The tests of the method as it's run here weren't blind: the calculation, and our rules for which values count, were refined after results on those cases had been seen, though nothing was fitted to them."}, "values": {"host_band_gap_eV": 4.42, "stable_charges": null, "transition_levels": [{"charges": "+6/+5", "above_valence_band_eV": null, "below_conduction_band_eV": null}, {"charges": "+5/+4", "above_valence_band_eV": 0.91, "below_conduction_band_eV": 3.5}, {"charges": "+4/+3", "above_valence_band_eV": 1.54, "below_conduction_band_eV": 2.87}, {"charges": "+3/+2", "above_valence_band_eV": 1.84, "below_conduction_band_eV": 2.58}, {"charges": "+2/+1", "above_valence_band_eV": 2.53, "below_conduction_band_eV": 1.88}, {"charges": "+1/0", "above_valence_band_eV": 3.17, "below_conduction_band_eV": 1.24}], "capture_of_a_carrier": {"charge_before": 1, "captures": "hole", "zero_phonon_line_eV": 2.53, "relaxation_energy_eV": 0.63, "mean_phonon_energy_meV": 53, "huang_rhys_factor": 11.8, "classical_barrier_to_nonradiative_capture_eV": 1.45, "emission_peak_if_radiative_eV": 1.9, "emission_width_at_300_K_eV": 0.49}}}}, "agreement": "This defect has no settled list of stable charges in r²SCAN, HSE06 or DD-RSH-CAM, so the functionals aren't compared on those, or on whether it has donor or acceptor levels. Of the levels that can be compared, (+5/+4) differs most: r²SCAN, HSE06 and DD-RSH-CAM put it 28%, 20% and 21% of the way up their gaps, and differ by 8% of the gap. Levels that aren't settled in r²SCAN, HSE06 and DD-RSH-CAM are left out of this comparison, and may differ more. These results aren't independent: the hybrids start from r²SCAN's structures and spins, or from each other's, and try no other charge, and r²SCAN takes HSE06's band edges.", "formation_energy_from_the_elements_in_mid_gap": {"about": "The guest comes from its element at 0 K, and any atom that it replaces returns to its own, so no compound limits their chemical potentials. The Fermi level is in the middle of HSE06's gap, and each method has its own lowest charge there. The elements have r²SCAN's structures and magnetic orders in each method, but for weak moments and moves worth under 0.05 eV, and any change that r²SCAN found in a larger supercell is added in each. Unless it's noted otherwise, the r²SCAN and rev-vdW-DF2 values are VASP's, shifted by our DFT code's difference from it on single points in r²SCAN. The HSE06 value comes from the same code and supercells as its levels, with no dispersion forces. The rev-vdW-DF2 value comes from single points in VASP on r²SCAN's structures and spins, at each charge within 0.5 eV of the lowest in r²SCAN. HSE06's and rev-vdW-DF2's formation energies haven't been checked against measurements. The charge in mid-gap is +2 in r²SCAN, +1 in rev-vdW-DF2.", "r²SCAN": {"program": "VASP, shifted towards our DFT code", "charge": 2, "energy_eV": 2.5}, "HSE06": {"no_value": "It isn't settled in this method."}, "rev-vdW-DF2": {"program": "VASP, shifted towards our DFT code", "charge": 1, "energy_eV": 2.84}, "agreement": {"on_the_sign": "they agree", "spread_eV": 0.34, "spread_as_percent_of_the_mean_size": 13}}, "explaining_quantities": {"about": "These are for the first supercell, and the charges that came out stable, except those whose energy is only an estimate. Each functional relaxes from the last one's structure, and stops once it's predicted to gain under 8 meV more (16 in r²SCAN, after its first step), so distances may be a few hundredths of an Å off its own minimum, or still the last one's. One k-point can split bonds that should be equal, by as much as 6% for a soft centre in a narrow gap, and so a splitting of that size doesn't show a real distortion. A guest's move off its site may be false too. Orbitals are Kohn–Sham ones at the supercell's one k-point, which misses the band edges, and count from that functional's own valence-band top with no correction for the cell's charge, so they aren't transition levels. The nearest atoms needn't all be bonded.", "host_band_edges_on_r²SCAN's_structure_with_the_mean_potentials_aligned": {"r²SCAN": {"valence_band_top_eV": 0.0, "conduction_band_bottom_eV": 2.99}, "HSE06": {"valence_band_top_eV": -0.43, "conduction_band_bottom_eV": 3.45}}, "host_static_permittivity_in_r²SCAN_principal_values": [30.0, 177.4, 177.4], "r²SCAN": {"moments_and_shares": "within VASP's atomic spheres", "by_charge": {"+6": {"is_settled": false, "nearest_atoms_Å": {"O": [1.87, 1.93, 1.93, 1.95]}, "largest_move_of_a_host_atom_Å": 0.85, "the_cell's_moment_μB": 2, "moment_on_the_guest_μB": 1.86, "highest_filled_orbital": {"eV": -0.3, "percent_on_the_guest": 0}, "lowest_empty_orbital": {"eV": 0.05, "percent_on_the_guest": 12}}, "+5": {"is_settled": false, "nearest_atoms_Å": {"O": [1.92, 1.92, 1.92, 1.93]}, "largest_move_of_a_host_atom_Å": 0.82, "the_cell's_moment_μB": 3, "moment_on_the_guest_μB": 1.95, "highest_filled_orbital": {"eV": -0.3, "percent_on_the_guest": 4}, "lowest_empty_orbital": {"eV": 1.08, "percent_on_the_guest": 60}}, "+4": {"is_settled": false, "nearest_atoms_Å": {"O": [1.92, 1.92, 2.04, 2.04]}, "largest_move_of_a_host_atom_Å": 0.71, "the_cell's_moment_μB": 2, "moment_on_the_guest_μB": 1.45, "highest_filled_orbital": {"eV": 0.48, "percent_on_the_guest": 61}, "lowest_empty_orbital": {"eV": 1.35, "percent_on_the_guest": 37}}, "+3": {"is_settled": false, "nearest_atoms_Å": {"O": [2.03, 2.04, 2.04, 2.04]}, "largest_move_of_a_host_atom_Å": 0.68, "the_cell's_moment_μB": 1, "moment_on_the_guest_μB": 0.8, "highest_filled_orbital": {"eV": 0.86, "percent_on_the_guest": 69}, "lowest_empty_orbital": {"eV": 1.61, "percent_on_the_guest": 68}}, "+2": {"is_settled": false, "nearest_atoms_Å": {"O": [2.12, 2.12, 2.12, 2.12], "Pb": [2.62, 2.62]}, "largest_move_of_a_host_atom_Å": 0.79, "the_cell's_moment_μB": 0, "highest_filled_orbital": {"eV": 0.73, "percent_on_the_guest": 74}, "lowest_empty_orbital": {"eV": 1.98, "percent_on_the_guest": 45}}, "+1": {"is_settled": false, "nearest_atoms_Å": {"O": [2.13, 2.13, 2.13, 2.13], "Pb": [2.63, 2.64]}, "largest_move_of_a_host_atom_Å": 0.83, "the_cell's_moment_μB": 1, "moment_on_the_guest_μB": 0.59, "highest_filled_orbital": {"eV": 1.52, "percent_on_the_guest": 44}, "lowest_empty_orbital": {"eV": 2.38, "percent_on_the_guest": 46}}, "0": {"is_settled": false, "nearest_atoms_Å": {"O": [2.12, 2.13, 2.14, 2.15], "Pb": [2.6, 2.64]}, "largest_move_of_a_host_atom_Å": 0.77, "the_cell's_moment_μB": 0, "highest_filled_orbital": {"eV": 1.81, "percent_on_the_guest": 47}, "lowest_empty_orbital": {"eV": 3.09, "percent_on_the_guest": 1}}}}, "HSE06": {"moments_and_shares": "Hirshfeld's and Voronoi's, in our DFT code", "by_charge": {"+6": {"is_settled": false, "nearest_atoms_Å": {"O": [1.87, 1.91, 1.92, 1.94]}, "largest_move_of_a_host_atom_Å": 0.93, "the_cell's_moment_μB": 2, "moment_on_the_guest_μB": 1.97, "highest_filled_orbital": {"eV": -0.1, "percent_on_the_guest": 4}, "lowest_empty_orbital": {"eV": 0.77, "percent_on_the_guest": 7}}, "+5": {"is_settled": false, "nearest_atoms_Å": {"O": [1.9, 1.91, 1.91, 1.91]}, "largest_move_of_a_host_atom_Å": 0.83, "the_cell's_moment_μB": 3, "moment_on_the_guest_μB": 1.95, "highest_filled_orbital": {"eV": -0.3, "percent_on_the_guest": 0}, "lowest_empty_orbital": {"eV": 1.86, "percent_on_the_guest": 26}}, "+4": {"is_settled": false, "nearest_atoms_Å": {"O": [1.9, 1.91, 2.02, 2.02]}, "largest_move_of_a_host_atom_Å": 0.72, "the_cell's_moment_μB": 2, "moment_on_the_guest_μB": 1.44, "highest_filled_orbital": {"eV": 0.08, "percent_on_the_guest": 41}, "lowest_empty_orbital": {"eV": 2.1, "percent_on_the_guest": 32}}, "+3": {"is_settled": false, "nearest_atoms_Å": {"O": [2.03, 2.03, 2.03, 2.03]}, "largest_move_of_a_host_atom_Å": 0.7, "the_cell's_moment_μB": 1, "moment_on_the_guest_μB": 0.78, "highest_filled_orbital": {"eV": 0.44, "percent_on_the_guest": 54}, "lowest_empty_orbital": {"eV": 2.62, "percent_on_the_guest": 37}}, "+2": {"is_settled": false, "nearest_atoms_Å": {"O": [2.1, 2.1, 2.11, 2.11], "Pb": [2.62]}, "largest_move_of_a_host_atom_Å": 0.82, "the_cell's_moment_μB": 0, "highest_filled_orbital": {"eV": 0.42, "percent_on_the_guest": 60}, "lowest_empty_orbital": {"eV": 2.85, "percent_on_the_guest": 39}}, "+1": {"is_settled": false, "nearest_atoms_Å": {"O": [2.12, 2.12, 2.12, 2.12], "Pb": [2.64]}, "largest_move_of_a_host_atom_Å": 0.86, "the_cell's_moment_μB": 1, "moment_on_the_guest_μB": 0.58, "highest_filled_orbital": {"eV": 1.67, "percent_on_the_guest": 38}, "lowest_empty_orbital": {"eV": 3.31, "percent_on_the_guest": 37}}, "0": {"is_settled": false, "nearest_atoms_Å": {"O": [2.12, 2.12, 2.13, 2.13], "Pb": [2.59, 2.63]}, "largest_move_of_a_host_atom_Å": 0.77, "the_cell's_moment_μB": 0, "highest_filled_orbital": {"eV": 2.04, "percent_on_the_guest": 39}, "lowest_empty_orbital": {"eV": 4.04, "percent_on_the_guest": 1}}}}, "DD-RSH-CAM": {"moments_and_shares": "Hirshfeld's and Voronoi's, in our DFT code", "by_charge": {"+6": {"is_settled": false, "nearest_atoms_Å": {"O": [1.86, 1.89, 1.9, 1.93]}, "largest_move_of_a_host_atom_Å": 0.97, "the_cell's_moment_μB": 2, "moment_on_the_guest_μB": 2.14, "highest_filled_orbital": {"eV": -0.05, "percent_on_the_guest": 4}, "lowest_empty_orbital": {"eV": 1.36, "percent_on_the_guest": 6}}, "+5": {"is_settled": false, "nearest_atoms_Å": {"O": [1.89, 1.89, 1.89, 1.9]}, "largest_move_of_a_host_atom_Å": 0.87, "the_cell's_moment_μB": 3, "moment_on_the_guest_μB": 2.08, "highest_filled_orbital": {"eV": -0.27, "percent_on_the_guest": 2}, "lowest_empty_orbital": {"eV": 2.27, "percent_on_the_guest": 24}}, "+4": {"is_settled": false, "nearest_atoms_Å": {"O": [1.9, 1.9, 2.01, 2.01]}, "largest_move_of_a_host_atom_Å": 0.75, "the_cell's_moment_μB": 2, "moment_on_the_guest_μB": 1.54, "highest_filled_orbital": {"eV": -0.04, "percent_on_the_guest": 24}, "lowest_empty_orbital": {"eV": 2.59, "percent_on_the_guest": 31}}, "+3": {"is_settled": false, "nearest_atoms_Å": {"O": [2.01, 2.02, 2.02, 2.02]}, "largest_move_of_a_host_atom_Å": 0.73, "the_cell's_moment_μB": 1, "moment_on_the_guest_μB": 0.82, "highest_filled_orbital": {"eV": 0.29, "percent_on_the_guest": 51}, "lowest_empty_orbital": {"eV": 3.24, "percent_on_the_guest": 37}}, "+2": {"is_settled": false, "nearest_atoms_Å": {"O": [2.09, 2.1, 2.1, 2.1]}, "largest_move_of_a_host_atom_Å": 0.84, "the_cell's_moment_μB": 0, "highest_filled_orbital": {"eV": 0.21, "percent_on_the_guest": 57}, "lowest_empty_orbital": {"eV": 3.53, "percent_on_the_guest": 38}}, "+1": {"is_settled": false, "nearest_atoms_Å": {"O": [2.11, 2.11, 2.12, 2.12]}, "largest_move_of_a_host_atom_Å": 0.89, "the_cell's_moment_μB": 1, "moment_on_the_guest_μB": 0.62, "highest_filled_orbital": {"eV": 1.71, "percent_on_the_guest": 37}, "lowest_empty_orbital": {"eV": 4.03, "percent_on_the_guest": 33}}, "0": {"is_settled": false, "nearest_atoms_Å": {"O": [2.1, 2.11, 2.12, 2.12], "Pb": [2.6]}, "largest_move_of_a_host_atom_Å": 0.8, "the_cell's_moment_μB": 0, "highest_filled_orbital": {"eV": 2.22, "percent_on_the_guest": 39}, "lowest_empty_orbital": {"eV": 4.71, "percent_on_the_guest": 1}}}}}, "structure": {"host": {"relaxed_in": "r²SCAN", "relaxed_by": "our DFT code", "cell": {"a": 5.734, "c": 14.243}, "sites": [["Pb", "3a", 0, 0, 0], ["Pb", "3a", 0, 0, 0.4975], ["Zr", "3a", 0, 0, 0.7297], ["Ti", "3a", 0, 0, 0.2297], ["O", "9b", 0.1667, 0.8333, 0.2936], ["O", "9b", 0.1768, 0.8232, 0.7988]], "starting_structure": "a calculated one from the Materials Project"}, "defect_in_r²SCAN": {"supercell_vectors_Å": [[5.734, -6.621, -4.748], [-2.867, 8.276, -4.748], [5.734, 6.621, 4.748]], "the_16_nearest_atoms_from_the_guest_by_charge_Å": {"+6, not settled": [["O", 1.33, 0.76, -1.09], ["O", -1.42, 0.77, -1.05], ["O", 1.35, -0.81, 1.11], ["O", -1.42, -0.77, 1.09], ["Pb", -0.53, -2.34, -1.14], ["Pb", -0.52, 1.84, 1.88], ["Ti", 3.0, -0.03, 0.06], ["Zr", -0.09, 1.73, -2.46], ["Zr", -0.1, -1.79, 2.55], ["Ti", -3.11, -0.1, 0.14], ["O", -2.83, -1.67, -1.11], ["O", -2.85, 1.56, 1.24], ["O", 2.92, 1.63, 1.06], ["O", 2.9, -1.52, -1.23], ["O", -0.33, -3.33, 1.08], ["O", -0.29, 0.08, 3.5]], "+5, not settled": [["O", 1.36, 0.75, -1.12], ["O", -1.39, 0.77, -1.08], ["O", 1.36, -0.81, 1.09], ["O", -1.4, -0.76, 1.08], ["Pb", -0.27, 1.91, 1.82], ["Pb", -0.33, -2.32, -1.25], ["Ti", 3.01, -0.04, 0.08], ["Zr", -0.1, 1.73, -2.47], ["Ti", -3.08, -0.07, 0.08], ["Zr", 0.0, -1.8, 2.54], ["O", -2.83, -1.61, -1.22], ["O", 2.88, 1.61, 1.09], ["O", 2.89, -1.56, -1.22], ["O", -2.93, 1.6, 1.11], ["O", -0.22, -3.35, 1.1], ["O", -0.16, 0.05, 3.54]], "+4, not settled": [["O", 0.09, -1.54, -1.14], ["O", 0.0, 1.6, 1.08], ["O", -1.4, 0.88, -1.19], ["O", 1.47, -0.86, 1.13], ["Pb", -1.76, -1.03, 1.65], ["Pb", 2.09, 1.16, -1.18], ["Zr", -1.43, -0.8, -2.48], ["Ti", -1.42, 2.66, 0.03], ["Ti", 1.65, -2.54, 0.09], ["Zr", 1.58, 0.85, 2.48], ["O", 0.13, -3.34, 1.03], ["O", 0.01, 3.3, -1.24], ["O", -2.83, 1.82, 1.05], ["O", 2.92, 1.69, 1.02], ["O", 2.87, -1.65, -1.24], ["O", -2.85, -1.72, -1.34]], "+3, not settled": [["O", 0.07, -1.64, -1.2], ["O", -1.41, 0.88, -1.18], ["O", 1.45, -0.86, 1.14], ["O", -0.02, 1.69, 1.14], ["Pb", -1.75, -1.02, 1.63], ["Pb", 2.03, 1.16, -1.16], ["Zr", -1.42, -0.82, -2.44], ["Ti", -1.4, 2.64, 0.08], ["Ti", 1.61, -2.53, 0.09], ["Zr", 1.54, 0.86, 2.47], ["O", 0.11, -3.35, 1.05], ["O", 2.92, 1.69, 1.04], ["O", 2.86, -1.66, -1.23], ["O", -0.01, 3.31, -1.24], ["O", -2.86, 1.81, 1.06], ["O", -2.88, -1.72, -1.32]], "+2, not settled": [["O", 1.48, -0.77, 1.3], ["O", 0.1, 1.67, 1.3], ["O", 0.0, -1.69, -1.28], ["O", -1.48, 0.86, -1.25], ["Pb", 1.93, 1.14, -1.35], ["Pb", -1.81, -1.05, 1.58], ["Ti", -1.4, -0.79, -2.3], ["Zr", 1.46, -2.45, 0.11], ["Zr", -1.36, 2.54, 0.13], ["Ti", 1.45, 0.85, 2.53], ["O", 2.9, 1.6, 1.16], ["O", -2.83, -1.62, -1.31], ["O", -2.95, 1.74, 1.17], ["O", 0.0, -3.43, 1.18], ["O", -0.11, -0.05, -3.64], ["O", 2.97, -1.74, -1.26]], "+1, not settled": [["O", -0.01, -1.7, -1.27], ["O", 0.11, 1.68, 1.3], ["O", -1.49, 0.87, -1.26], ["O", 1.49, -0.77, 1.32], ["Pb", 1.93, 1.13, -1.38], ["Pb", -1.83, -1.05, 1.59], ["Ti", -1.39, -0.79, -2.28], ["Zr", 1.45, -2.44, 0.12], ["Zr", -1.36, 2.52, 0.13], ["Ti", 1.44, 0.85, 2.52], ["O", -2.84, -1.62, -1.28], ["O", 2.9, 1.6, 1.17], ["O", -2.95, 1.7, 1.18], ["O", -0.09, -0.05, -3.61], ["O", 2.95, -1.69, -1.25], ["O", -0.02, -3.42, 1.19]], "0, not settled": [["O", 0.07, -1.74, -1.22], ["O", -1.46, 0.97, -1.21], ["O", -0.06, 1.79, 1.17], ["O", 1.52, -0.92, 1.21], ["Pb", 1.87, 1.13, -1.41], ["Pb", -1.89, -1.04, 1.52], ["Ti", 1.37, -2.46, 0.07], ["Zr", -1.43, -0.79, -2.3], ["Zr", 1.33, 0.82, 2.43], ["Ti", -1.46, 2.51, 0.08], ["O", 2.82, -1.65, -1.23], ["O", 2.91, 1.69, 1.04], ["O", -2.91, 1.69, 1.04], ["O", 0.03, -3.37, 1.06], ["O", -0.1, 3.36, -1.23], ["O", -2.94, -1.66, -1.24]]}}}, "notes": {"on all the methods": ["Charges from +6 to 0 were calculated, in a supercell of 60 atoms whose images lie 10.0 Å apart. There, at one mean-value k-point, away from Γ, VASP relaxed 166 defect structures with PBEsol, and then, with r²SCAN, the best at each charge that the defect held. A relaxation stops, often at its first step in the second functional, once it is predicted to gain under 4 meV more in the first or 8 meV in the second (16 after its first step), and that gain is counted. One that runs out of steps may have up to 50 meV left. The size correction (after Kumagai and Oba) uses a static permittivity of 30 to 177 by axis. Of the structures in PBEsol, 84 began from random places, at charges of +6, +5, +4, +3, +2, +1 and 0, and nine of these came to no usable end. Where PBEsol left other forms near the best there, the lowest few were relaxed in r²SCAN too. That stage, with its finds carried to nearby charges, lowered the first supercell's own state by 0.26 eV at +6, 0.13 eV at +5, 0.07 eV at +3, 0.06 eV at +2 and 0.06 eV at +1. Since the first supercell's size can decide between close structures, one more of them, at a charge of +3, was relaxed in r²SCAN in a larger one too. No clearly lower state came of that.", "Only its likeliest places and some random ones were calculated, so a lower one may have been missed.", "A guest that takes a host atom's site, and leaves that atom between the others, can count as this defect too, but the search often misses such forms. The values aren't compared with those of the two as separate defects, which may cost less.", "Only the nearest neighbours are listed, so longer bonds may be left out.", "Every value leaves out spin–orbit coupling, which in r²SCAN narrows the host's gap by 0.03 eV (1%).", "The host was relaxed with its symmetry kept. On a coarser k-mesh that both codes took, VASP's gap with the supercell's PAW files differs from our DFT code's in HSE06 by −0.056 eV (−1.4%), and in DD-RSH-CAM by +0.013 eV (+0.3%). The conduction-band bottom is set by our DFT code's gap, so depths below it from VASP's cells would change by as much against VASP's own.", "DD-RSH-CAM's share of exact exchange comes from the electronic permittivity in r²SCAN, and wasn't made self-consistent. Fitted to the screening in the random-phase approximation on r²SCAN's bands, its inverse range is 1.40 Å⁻¹.", "The search can still miss a lower structure. In 91 settled defects of a random sample, twelve further random starting structures at each charge that they held lowered the least energy at some Fermi level by over 0.1 eV in 11, in r²SCAN's first supercell. The median of those falls was 0.4 eV (17% of the gap), and the largest 1.9 eV. Counting unstable charges too, 27 of 424 states fell by over 0.1 eV. This record's values include no such further random structures.", "At a charge of +6, +5, +3, +2 and +1, the stage with random starts replaced the search's earlier state, for a gain of under 0.5 eV. That earlier state may not have gone on to any larger supercell or hybrid, where it could be the lower. ", "To scale any error here, 0.1 eV is 2.6% of this crystal's gap in HSE06. The tests and other runs of ours that the methods' notes cite mostly used earlier builds of the programs."], "on r²SCAN": ["Aligned by the mean electrostatic potential, HSE06's valence-band top lies 0.43 eV below r²SCAN's, and its conduction-band bottom 0.46 eV above r²SCAN's, whose gap is 2.99 eV with the supercell's settings. Unless it is said below, a deep level stays put while those edges move, so its depth changes by that edge's shift.", "With r²SCAN, VASP also relaxed the states that are stable or nearly so in a larger supercell, of 130 atoms whose images lie 12.8 Å apart, and corrected them likewise. That changed their energies by +0.13 eV at +5, +0.17 eV at +4, +0.17 eV at +3, +0.22 eV at +2, +0.15 eV at +1 and +0.09 eV at 0. One more state was run in that cell, but at a charge of +6, a carrier that was held in the first cell didn't stay localised there by our test, which can be too strict, so its energy is less sure. The results include those changes, while the structures and the relaxation that follows a capture are the first cell's. Any other charge takes the change of the nearest one that was repeated. Counting from the valence-band top, the first cell alone gave (+6/+5) at 0.13 eV; (+5/+4) at 1.06 eV; (+4/+2) at 1.33 eV; (+2/+1) at 2.16 eV; (+1/0) at 2.59 eV. Not all of that is settled. A still larger cell might move the formation energy by up to as much again, either way.", "At a charge of +2, it has 4 O at 2.12 Å, and one Pb atom has moved 0.8 Å away from it. At a charge of +1, with one unpaired electron and 58% of the atoms' spin on one Ru, it has 4 O at 2.13 Å, and one Pb atom has moved 0.8 Å away from it. At a charge of +3, with one unpaired electron and 75% of the atoms' spin on one Ru, it has 4 O at 2.04 Å. At a charge of +4, with two unpaired electrons and 72% of the atoms' spin on one Ru, it has 4 O at 1.92 to 2.04 Å, and one Pb atom has moved 0.7 Å away from it. At a charge of 0, it has 4 O at 2.14 Å, and one Pb atom has moved 0.8 Å away from it.", "At a charge of +1 the defect can capture a hole from the valence-band top, which frees 2.09 eV. The atoms then move, by 1.9 amu^½ Å in mass-weighted distance, and give 0.55 eV to phonons, so the emission peaks at 1.54 eV. Of that relaxation, 0.29 eV is the correction for the cell's size, mostly for the ions' polarisation beyond it. The motion and its forces are only those within the cell. By the forces that set off that motion, the phonons' mean energy is 49 meV, and so the Huang–Rhys factor is 11. That makes the band 0.39 eV wide at half its height in the cold, and 0.45 eV at 300 K. The two states' parabolas cross 1.1 eV up, which is the classical barrier to capture without light. Any error in HSE06's gap passes into these energies. Stiff modes rule the phonons' mean energy, so the Huang–Rhys factor is a lower bound. This isn't the light of a transition within Ru's own d or f shells, which wasn't calculated. In our tests of an earlier version of this method in GaN, emission peaks were 0.15 to 0.9 eV too low, or 4 to 26% of its gap.", "At a charge of +6, +4 and 0 at least one starting structure didn't settle, or moved atoms too far out for this cell, and is left out. Where Ru has a partly filled d or f shell, its levels are less sure, since r²SCAN misplaces such a shell. The spin isn't settled, since in the first supercell, with four unpaired electrons the charge of +6 lies only about 0.10 eV higher than with two; and with three unpaired electrons the charge of +3 lies only about 0.10 eV higher than with one. At a charge of +6 the search's last stage found a form 0.3 eV lower in PBEsol. It isn't counted, since it moved atoms too far out for this cell, may have distorted the crystal as a whole, or didn't settle in r²SCAN, so such a state isn't ruled out, and the energy and levels at that charge may be off by as much. No run was made at a negative charge, since the search stops where PBEsol shows no level of the defect's own for more electrons, so such a state isn't ruled out. At a charge of +6 the correction for the cell's size is 2.0 eV. It takes the charge as a point, and hasn't been tested here at so high a charge, so what rests on that state is less sure than usual. The search stops at a charge of +6, though the defect may have more electrons to lose. So a level may be missing, and the formation energy too high where the Fermi level is low.", "At a charge of +6 a lower form was found that couldn't be counted, so its energy and levels aren't settled.", "These numbers aren't settled, and are only for information. The charges that came out stable are +6, +5, +4, +3, +2, +1 and 0. With the Fermi level at the valence-band top, the formation energy came out at −5.32 eV at a charge of +6. Counted from the valence-band top, the runs put the level (+6/+5) at 0.13 eV.", "With the Fermi level less than 1.04 eV above the valence-band top its energy is below zero, so it would form until it had pushed the Fermi level back.", "The size correction reaches 2.0 eV in the first supercell, so the energy at a charge of +6 and +5 is less sure. The charges +4 and +3 are stable by 0.12 eV at most, which is within this method's error, so they may not all be stable. Its structure at a charge of +6 and +5 isn't described here, and may differ by bonds that are broken or made. In such a compound of Pb and Ti, HSE06's gap may be too wide as well as too narrow, and the levels' depths err with it. The edges' error also passes into the formation energies of charged states, and of those with a shallow or localised carrier.", "The chemical potentials rest on energies at 0 K in r²SCAN, by our DFT code, of the elements, the host and any competing phases, each relaxed within its symmetry and searched for lower magnetic states in small cells. Those phases were picked from lists of known and predicted crystals by earlier calculations and learned potentials' estimates, so one may have been missed. Unmeasured cells that seem to be only the host with a little of the guest weren't counted."], "on HSE06": ["Our DFT code then relaxed the perfect cell and eleven of the defect's structures in HSE06, on the same lattice. The perfect cell's atoms moved by up to 0.04 Å, which gained 0.07 eV, and the defect's structures were given the same moves beforehand. The valence-band top and the gap of 3.92 eV are HSE06's by our DFT code for the crystal's own cell, whose atoms were relaxed likewise, but on a k-mesh and with its symmetry kept. That widened the gap by 0.04 eV.", "The study in r²SCAN has these doubts. At a charge of +6 a lower form was found that couldn't be counted, so its energy and levels aren't settled. The hybrid started only from its structures, so a level beside a charge of +6 isn't settled here either.", "At each structure's end our DFT code searched for a lower electronic state, with the net spin free. The atoms were held in that search, so it can miss a state that is lower only once they have moved. For the states that count it found none more than 0.03 eV lower.", "With r²SCAN, VASP also relaxed the states that are stable or nearly so in a larger supercell, of 130 atoms whose images lie 12.8 Å apart, and corrected them likewise. That changed their energies by +0.13 eV at +5, +0.17 eV at +4, +0.17 eV at +3, +0.22 eV at +2, +0.15 eV at +1 and +0.09 eV at 0. One more state was run in that cell, but at a charge of +6, a carrier that was held in the first cell didn't stay localised there by our test, which can be too strict, so its energy is less sure. HSE06 wasn't run in that cell, and its energies at those charges are given the same changes. Any other charge takes the change of the nearest one that was repeated.", "As the Fermi level rises through the gap, the defect's charge seems to go from +6 to +5, then +4, then +3, then +2, then +1, then 0. (+6/+5) isn't settled, and came out 0.04 eV above the valence-band top and 3.87 eV below the conduction-band bottom. (+5/+4) lies 0.78 eV above the valence-band top and 3.14 eV below the conduction-band bottom. (+4/+3) lies 1.24 eV above the valence-band top and 2.68 eV below the conduction-band bottom. (+3/+2) lies 1.47 eV above the valence-band top and 2.45 eV below the conduction-band bottom. (+2/+1) lies 2.18 eV above the valence-band top and 1.74 eV below the conduction-band bottom. (+1/0) lies 2.71 eV above the valence-band top and 1.21 eV below the conduction-band bottom. No negative state was found to be stable in the gap.", "Counting from the valence-band top, the study from r²SCAN's energies, in HSE06's gap of 3.88 eV on r²SCAN's structure, has (+6/+5) at 0.13 eV; (+5/+4) at 1.10 eV; (+4/+3) at 1.34 eV; (+3/+2) at 1.37 eV; (+2/+1) at 2.09 eV; (+1/0) at 2.54 eV. Not all of that study's levels are settled.", "At a charge of +2, it has 4 O at 2.11 Å, and one Pb atom has moved 0.8 Å away from it. At a charge of +3, with one unpaired electron and 73% of the atoms' spin on one Ru, it has 4 O at 2.03 Å, and one Pb atom has moved 0.7 Å away from it. At a charge of +1, with one unpaired electron and 56% of the atoms' spin on one Ru, it has 4 O at 2.12 Å, and one Pb atom has moved 0.9 Å away from it. At a charge of +4, with two unpaired electrons and 68% of the atoms' spin on one Ru, it has 4 O at 1.90 to 2.02 Å, and one Pb atom has moved 0.7 Å away from it. At a charge of 0, it has 4 O at 2.12 Å, and one Pb atom has moved 0.8 Å away from it.", "The defect's own relaxation in HSE06 gained 0.14 eV at +6, 0.09 eV at +5, 0.07 eV at +4, 0.05 eV at +3, 0.05 eV at +2, 0.04 eV at +1 and 0.06 eV at 0.", "At a charge of +1 the defect can capture a hole from the valence-band top, which frees 2.18 eV. The atoms then move, by 2.1 amu^½ Å in mass-weighted distance, and give 0.61 eV to phonons, so the emission peaks at 1.56 eV. Of that relaxation, 0.30 eV is the correction for the cell's size, mostly for the ions' polarisation beyond it. The motion and its forces are only those within the cell. By the forces that set off that motion, the phonons' mean energy is 52 meV, and so the Huang–Rhys factor is 12. That makes the band 0.42 eV wide at half its height in the cold, and 0.48 eV at 300 K. The two states' parabolas cross 1.00 eV up, which is the classical barrier to capture without light. Any error in HSE06's gap passes into these energies. Stiff modes rule the phonons' mean energy, so the Huang–Rhys factor is a lower bound. This isn't the light of a transition within Ru's own d or f shells, which wasn't calculated. This hybrid's light, as it's calculated here, wasn't checked against measurement.", "At a charge of +6, +4 and 0 at least one starting structure didn't settle, or moved atoms too far out for this cell, and is left out. Where Ru has a partly filled d or f shell, its levels are less sure, since its starting structures and spins come from semilocal functionals, and a hybrid too can misplace such a shell. At a charge of +6 the search's last stage found a form 0.3 eV lower in PBEsol. It isn't counted, since it moved atoms too far out for this cell, may have distorted the crystal as a whole, or didn't settle in r²SCAN, so such a state isn't ruled out, and the energy and levels at that charge may be off by as much. No run was made at a negative charge, since the search stops where PBEsol shows no level of the defect's own for more electrons, so such a state isn't ruled out. That near the valence-band top, and at so high a charge, (+6/+5) may not lie in the gap at all, given the error of the correction for the cell's size. At a charge of +6 the correction for the cell's size is 0.2 eV. It takes the charge as a point, and hasn't been tested here at so high a charge, so what rests on that state is less sure than usual. The search stops at a charge of +6, though the defect may have more electrons to lose. So a level may be missing where the Fermi level is low.", "The charge +3 is stable by only 0.11 eV, which is within this method's error, so it may not be stable at all. In such a compound of Pb and Ti, HSE06's gap may be too wide as well as too narrow, and the levels' depths err with it."], "on DD-RSH-CAM": ["Our DFT code then relaxed the perfect cell and eleven of the defect's structures in DD-RSH-CAM, on the same lattice. The perfect cell's atoms moved by up to 0.06 Å, which gained 0.17 eV, and the defect's structures were given the same moves beforehand. The valence-band top and the gap of 4.42 eV are DD-RSH-CAM's by our DFT code for the crystal's own cell, whose atoms were relaxed likewise, but on a k-mesh and with its symmetry kept. That widened the gap by 0.05 eV. DD-RSH-CAM's share of exact exchange falls from 100% at short range to 16% at long range, which is the inverse of the crystal's electronic permittivity, and is half way between at 0.3 Å. Where a band edge is made of d levels whose shell isn't full, DD-RSH-CAM's gap can be far too wide: by 1 to 3 eV in the monoxides from MnO to NiO (Liu et al., 2020, J. Phys.: Condens. Matter 32, 015502). In our tests it is 0.7 eV too wide in TiO₂, whose shell is empty, and in LiCoO₂, whose cobalt has no moment, it is 6.5 eV where HSE06 gives 4.2.", "The study in r²SCAN has these doubts. At a charge of +6 a lower form was found that couldn't be counted, so its energy and levels aren't settled. The hybrid started only from its structures, so a level beside a charge of +6 isn't settled here either.", "At each structure's end our DFT code searched for a lower electronic state, with the net spin free. The atoms were held in that search, so it can miss a state that is lower only once they have moved. For the states that count it found none more than 0.03 eV lower.", "With r²SCAN, VASP also relaxed the states that are stable or nearly so in a larger supercell, of 130 atoms whose images lie 12.8 Å apart, and corrected them likewise. That changed their energies by +0.13 eV at +5, +0.17 eV at +4, +0.17 eV at +3, +0.22 eV at +2, +0.15 eV at +1 and +0.09 eV at 0. One more state was run in that cell, but at a charge of +6, a carrier that was held in the first cell didn't stay localised there by our test, which can be too strict, so its energy is less sure. DD-RSH-CAM wasn't run in that cell, and its energies at those charges are given the same changes. Any other charge takes the change of the nearest one that was repeated.", "As the Fermi level rises through the gap, the defect's charge seems to go from +6 to +5, then +4, then +3, then +2, then +1, then 0. (+6/+5) isn't settled, and came out 0.30 eV above the valence-band top and 4.12 eV below the conduction-band bottom. (+5/+4) lies 0.91 eV above the valence-band top and 3.50 eV below the conduction-band bottom. (+4/+3) lies 1.54 eV above the valence-band top and 2.87 eV below the conduction-band bottom. (+3/+2) lies 1.84 eV above the valence-band top and 2.58 eV below the conduction-band bottom. (+2/+1) lies 2.53 eV above the valence-band top and 1.88 eV below the conduction-band bottom. (+1/0) lies 3.17 eV above the valence-band top and 1.24 eV below the conduction-band bottom. No negative state was found to be stable in the gap.", "Counting from the valence-band top, the study from r²SCAN's energies, in HSE06's gap of 3.9 eV, has (+6/+5) at 0.13 eV; (+5/+4) at 1.10 eV; (+4/+3) at 1.34 eV; (+3/+2) at 1.37 eV; (+2/+1) at 2.09 eV; (+1/0) at 2.54 eV. That puts (+6/+5) 3.75 eV, (+5/+4) 2.78 eV, (+4/+3) 2.54 eV, (+3/+2) 2.51 eV, (+2/+1) 1.78 eV and (+1/0) 1.34 eV below HSE06's conduction-band bottom. Not all of that study's levels are settled.", "At a charge of +2, it has 4 O at 2.10 Å, and one Pb atom has moved 0.8 Å away from it. At a charge of +3, with one unpaired electron and 75% of the atoms' spin on one Ru, it has 4 O at 2.02 Å, and one Pb atom has moved 0.7 Å away from it. At a charge of +1, with one unpaired electron and 58% of the atoms' spin on one Ru, it has 4 O at 2.12 Å, and one Pb atom has moved 0.9 Å away from it. At a charge of +4, with two unpaired electrons and 70% of the atoms' spin on one Ru, it has 4 O at 1.90 to 2.01 Å, and one Pb atom has moved 0.8 Å away from it. At a charge of 0, it has 4 O at 2.10 to 2.12 Å, and one Pb atom has moved 0.8 Å away from it.", "The defect's own relaxation in DD-RSH-CAM gained 0.30 eV at +6, 0.19 eV at +5, 0.14 eV at +4, 0.11 eV at +3, 0.12 eV at +2, 0.09 eV at +1 and 0.11 eV at 0.", "At a charge of +1 the defect can capture a hole from the valence-band top, which frees 2.53 eV. The atoms then move, by 2.2 amu^½ Å in mass-weighted distance, and give 0.63 eV to phonons, so the emission peaks at 1.90 eV. Of that relaxation, 0.31 eV is the correction for the cell's size, mostly for the ions' polarisation beyond it. The motion and its forces are only those within the cell. By the forces that set off that motion, the phonons' mean energy is 53 meV, and so the Huang–Rhys factor is 12. That makes the band 0.43 eV wide at half its height in the cold, and 0.49 eV at 300 K. The two states' parabolas cross 1.4 eV up, which is the classical barrier to capture without light. Any error in DD-RSH-CAM's gap passes into these energies. Stiff modes rule the phonons' mean energy, so the Huang–Rhys factor is a lower bound. This isn't the light of a transition within Ru's own d or f shells, which wasn't calculated. This hybrid's light, as it's calculated here, wasn't checked against measurement.", "At a charge of +6, +4 and 0 at least one starting structure didn't settle, or moved atoms too far out for this cell, and is left out. Where Ru has a partly filled d or f shell, its levels are less sure, since its starting structures and spins come from semilocal functionals, and a hybrid too can misplace such a shell. At a charge of +6 the search's last stage found a form 0.3 eV lower in PBEsol. It isn't counted, since it moved atoms too far out for this cell, may have distorted the crystal as a whole, or didn't settle in r²SCAN, so such a state isn't ruled out, and the energy and levels at that charge may be off by as much. No run was made at a negative charge, since the search stops where PBEsol shows no level of the defect's own for more electrons, so such a state isn't ruled out. That near the valence-band top, and at so high a charge, (+6/+5) may not lie in the gap at all, given the error of the correction for the cell's size. At a charge of +6 the correction for the cell's size is 0.3 eV. It takes the charge as a point, and hasn't been tested here at so high a charge, so what rests on that state is less sure than usual. The search stops at a charge of +6, though the defect may have more electrons to lose. So a level may be missing where the Fermi level is low."]}, "run_times": ["HSE06 single point, with a search for lower states, in our DFT code, 2 runs (60 to 61 atoms): 170 to 232 s each on 8 vCPUs (AMD EPYC, Intel Xeon).", "HSE06 relaxation, with a search for lower states, in our DFT code, 12 runs (60 to 61 atoms): 218 to 3,444 s each on 8 vCPUs (AMD EPYC, Intel Xeon).", "HSE06 band edges of the host in our DFT code (10 atoms): 26 s on 16 vCPUs (AMD EPYC).", "HSE06 relaxation of the host's own cell in our DFT code (10 atoms): 149 s on 8 vCPUs (Intel Xeon).", "HSE06 band edges of the host in our DFT code (10 atoms): 80 s on 8 vCPUs (Intel Xeon).", "DD-RSH-CAM single point, with a search for lower states, in our DFT code, 2 runs (60 to 61 atoms): 277 to 562 s each on 8 vCPUs (AMD EPYC).", "DD-RSH-CAM relaxation, with a search for lower states, in our DFT code, 12 runs (60 to 61 atoms): 348 to 4,363 s each on 8 vCPUs (AMD EPYC, Intel Xeon).", "DD-RSH-CAM band edges of the host in our DFT code (10 atoms): 46 s on 16 vCPUs (AMD EPYC).", "DD-RSH-CAM relaxation of the host's own cell in our DFT code (10 atoms): 126 s on 8 vCPUs (AMD EPYC).", "DD-RSH-CAM band edges of the host in our DFT code (10 atoms): 94 s on 8 vCPUs (AMD EPYC).", "HSE06 single point of a reference in our DFT code (2 atoms): 45 s on 8 vCPUs (AMD EPYC).", "r²SCAN single point, with a search for lower states, in our DFT code, 8 runs (60 to 61 atoms): 42 to 236 s each on 8 vCPUs (AMD EPYC, Intel Xeon).", "r²SCAN single point of a reference in our DFT code (2 atoms): 10 s on 8 vCPUs (AMD EPYC).", "G₀W₀ of the host in our DFT code (10 atoms): 34 s on 16 vCPUs (Intel Xeon).", "G₀W₀ of a doped supercell in our DFT code, 2 runs (61 atoms): 52 to 63 s each on 16 vCPUs (Intel Xeon)."]}